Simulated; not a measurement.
{"formula": "Ag4In5Ga2", "space_group": "P-1", "property": "orbital make-up of the electronic states", "method": {"name": "r²SCAN, with Löwdin's projections of the states", "program": "our DFT code", "known_error": "In our tests on 61 crystals, our DFT code and VASP agreed within 0.05 eV on a centre and 1 point on a share nine times in ten, but another choice of orbitals often changes a share by 10 to 60% of itself, and typically moves a centre by 0.1 eV, or by 0.3 for an early metal's d and 0.7 for a metal's p."}, "notes": ["Our DFT code projects the states on free atoms' orbitals, made orthogonal by Löwdin's method, and our own script averages over energy, so counts and shares are approximate.", "A shell's centre is the mean energy of the middle 80% of its filled states, over all its element's atoms, and its marks are the means around their 10% and 90% points. Its count includes its share of the bonds, so a formally empty shell has one too.", "Energies are from the Fermi level, and states are counted down to −12 eV, or −17 for In 5s, In 5p, Ga 4s and Ga 4p. A shell may have gaps between its marks, so its centre is a mean and needn't be a level. Weight in a distant band can pull a mark far out, and the centre too.", "Densities of states are of both spins, and are converged to about 5%, except beside narrow peaks and in dips. Those at the Fermi level are averaged over about 0.1 eV, so beside a steep edge they take in its tail.", "The rest of the states lies in shells that aren't named, such as most elements' outer s, or in no orbital, as between the atoms. Most metals' empty p shells aren't projected on, so their neighbours' counts and shares take in part of that weight.", "These states are calculated without spin–orbit coupling, which would split In 5p."], "structure": {"cell": {"a": 3.028, "b": 8.853, "c": 9.044, "alpha": 103.08, "beta": 90.51, "gamma": 100.42}, "sites": [["Ag", "2i", 0.3445, 0.7028, 0.8697], ["Ag", "2i", 0.3685, 0.7478, 0.4272], ["In", "1a", 0, 0, 0], ["In", "2i", -0.0021, 0.9741, 0.667], ["In", "2i", 0.1887, 0.3493, 0.8629], ["Ga", "2i", 0.2117, 0.4088, 0.384]], "relaxed_in": "r²SCAN", "starting_structure": "a calculated one from the Alexandria database"}, "values": {"filled_shells": {"Ag 4d": {"electrons_per_atom": 9.8, "centre_eV": -5.2, "lower_mark_eV": -6.1, "upper_mark_eV": -4.2}, "In 5s": {"electrons_per_atom": 1.3, "centre_eV": -5.2, "lower_mark_eV": -8.5, "upper_mark_eV": -1.2}, "In 5p": {"electrons_per_atom": 2.0, "centre_eV": -3.45, "lower_mark_eV": -7.6, "upper_mark_eV": -0.5}, "Ga 4s": {"electrons_per_atom": 1.3, "centre_eV": -5.79, "lower_mark_eV": -9.5, "upper_mark_eV": -1.2}, "Ga 4p": {"electrons_per_atom": 2.1, "centre_eV": -3.65, "lower_mark_eV": -8.0, "upper_mark_eV": -0.6}}, "states_at_the_fermi_level_per_eV_per_atom": 0.34, "mean_states_per_eV_per_atom_in_ranges_from_the_fermi_level": {"−1.5 to 0 eV": 0.37, "−0.3 to 0 eV": 0.35, "0 to 0.3 eV": 0.32, "0 to 1.5 eV": 0.33}, "shares_at_the_fermi_level_percent": {"In 5p": 49, "Ga 4p": 17, "In 5s": 14, "Ag 4d": 6, "Ga 4s": 5, "the rest": 10}, "states_at_the_fermi_level_per_eV_per_atom_of_its_element": {"Ag 4d": 0.054, "In 5s": 0.1, "In 5p": 0.37, "Ga 4s": 0.091, "Ga 4p": 0.32}}, "ground_state": {"method": "r²SCAN", "program": "our DFT code", "energy_above_hull_meV_per_atom": 74, "magnetic_order": "none"}, "notes_on_the_results": {"notes": ["Within 1.5 eV of the Fermi level the density of states, per eV and atom and averaged over about 0.1 eV, is highest (0.41) at −0.65 eV. Within 1.5 eV of the Fermi level it is lowest (0.27) at +0.75 eV."]}, "run_times": {"this_property": ["Our DFT code, r²SCAN single point with density of states (11 atoms, 240 k-points, 1,408-point k-mesh for the density of states): 73 s on 16 vCPUs (AMD EPYC)."]}}